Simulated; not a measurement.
{"material": "amorphous SiO₂/largely crystalline HfO₂ with an oxide layer of 50% Ba and 50% Tl, at 10.9×10¹⁴ cations/cm²", "family": "thinner and thicker dipole layers between amorphous silica and largely crystalline hafnia", "design": {"dopant": "Tl", "codopant": "Ba", "share": 50, "cations": 12}, "added_cations_1e14_per_cm2": {"Ba": 5.44, "Tl": 5.44}, "method": "Learned potentials made this structure. NEP89 quenched the two films, and PET-MAD relaxed them, and then, with every mass set to 25 u, melted the middle of the stack at 5000 K, held it at 3200 K for 4.5 ps, cooled it to 1400 K in 9 ps and then to 100 K, and relaxed it. r²SCAN at 500 eV (PAW, Γ point, dipole correction) then relaxed it for up to 12 steps, towards 0.12 eV/Å. Atoms tagged 0 stayed where the potentials put them, and those tagged 2 moved as one body. The undoped stacks' and crystalline oxides' values were calculated beforehand in the DFT code, with the same PAW files. A threshold shift is the vacuum step of a blank, which is the same stack with a layer of HfO₂, less this stack's. The blank's layer has as many cations as this one. What HSE06 adds to the blank is taken from a blank with eight. No cell was tested for whether bonds still join the silica to the hafnia.", "check_against_measurements": "At this dose the method failed its check. With La, Al and Y, mean shifts from the blank were 0.37 V off, where predicting no shift gives 0.29, though the three came out in the measured order. From the stack with no layer, which wasn't the check's zero, they were 0.20 V off. The measured values were interpolated or scaled from other doses, and the other elements and quantities are unchecked at this one. No measured shift was compared for Ba. No measured shift was compared for Tl.", "limits": "There is no silicon channel, gate metal or fixed charge, and the layer was put at the interface by hand. The potentials have no explicit long-range electrostatics. PET-MAD's energies favour large dipoles more than r²SCAN's do, so it probably exaggerates differences between layers. The slab's free faces can set its gap. The melt's height is fixed by an assumed volume for each oxide, which the added thickness mostly repeats.", "note": "This is one small glass. Its step scatters from glass to glass by 0.6 to 1.2 V, depending on the layer, so only the mean of many is a prediction. A state's shares are as the DFT code divides it among the atoms, and another division would give other shares.", "zero_of_the_shifts": "The blank only adds HfO₂ to HfO₂, which should shift nothing, yet its vacuum step lies 0.41 ± 0.05 V from that of the stack with no layer, for an unknown cause. So the zero of these shifts is unsure by about that much, and those from the blank were mostly more negative than the measured ones.", "threshold_shift_of_all_cells_V": {"mean": -1.543, "standard_error": 0.081, "cells": 124, "mean_from_the_stack_with_no_layer": -1.138}, "r2SCAN": {"vacuum_step_hafnia_less_silica_eV": 1.546, "slab_gap_eV": 2.693, "highest_filled_state_shares": {"Si": 0.0, "O": 0.93, "Hf": 0.04, "Ba": 0.0, "Tl": 0.03}, "lowest_empty_state_shares": {"Si": 0.28, "O": 0.67, "Hf": 0.0, "Ba": 0.02, "Tl": 0.03}, "threshold_shift_V": -2.999, "largest_force_left_eV_per_angstrom": 0.079, "dopants": {"Ba": {"effective_coordination_number": 5.4, "oxygen_bond_angstrom": 2.692, "share_of_its_oxygens_on_Si": 0.31, "share_of_its_oxygens_on_Hf": 0.72}, "Tl": {"effective_coordination_number": 2.5, "oxygen_bond_angstrom": 2.489, "share_of_its_oxygens_on_Si": 0.21, "share_of_its_oxygens_on_Hf": 0.79}}, "Si_O_Si_bridges": 45, "oxygens_on_one_Si": 6, "O_O_bonds": 0}, "structure_from_the_learned_potentials": {"cell_angstrom": [10.5, 10.5, 31.0], "elements": "Si O Si O O O O O O Si O O Si O O O Si O O O Si O O O Si O O O O O Si O Si Si Si Si Si Si O O O O O Si Si O O O Si O O Si O Si Si O O Si O Si O O O O Si O O O O O Si O O O O Hf O O O O Hf O O Hf O Hf Hf O O O O O Hf O Hf O Hf O Hf Hf Hf O Hf O Hf O Hf O Hf O O Hf O O Hf O Hf O O O O O O Hf Hf Hf Hf O O O O Hf O O O O O O O O O Hf O O Ba Ba O O O Tl O Tl Tl Tl Tl O O O Ba Ba Ba Ba O O Tl", "tags": "110101100111101110000000111110101111000111001001001010011001101110010001122221121222121211112112111212122211222112112211121112211222222211112212111111111111111111111", "positions_angstrom": [[10.498, 4.47, 13.72], [9.102, 3.812, 13.343], [9.562, 9.841, 6.575], [10.452, 8.209, 12.163], [8.583, 8.67, 5.967], [1.054, 4.104, 12.395], [4.783, 1.5, 11.524], [3.155, 3.699, 8.13], [9.185, 4.072, 5.871], [4.65, 7.079, 10.585], [3.979, 8.375, 9.931], [2.198, 1.637, 12.104], [7.448, 8.115, 9.802], [2.905, 9.26, 7.863], [3.773, 9.843, 12.485], [5.841, 3.356, 10.014], [2.685, 9.209, 9.454], [1.441, 1.63, 7.566], [7.373, 2.01, 6.05], [2.531, 6.176, 7.58], [7.741, 3.559, 6.502], [5.068, 5.57, 7.86], [2.299, 7.861, 5.64], [6.284, 1.317, 8.322], [3.417, 0.628, 11.593], [1.411, 3.05, 9.934], [9.038, 7.738, 10.065], [6.288, 7.066, 10.333], [9.724, 10.232, 10.539], [8.574, 0.166, 7.592], [7.632, 9.749, 13.841], [7.752, 3.458, 8.157], [4.666, 8.652, 13.164], [6.932, 2.468, 9.214], [5.042, 3.116, 11.482], [8.216, 0.231, 10.937], [7.122, 0.737, 7.065], [2.515, 6.272, 5.963], [0.587, 4.054, 7.586], [4.0, 8.243, 14.545], [8.1, 0.187, 12.544], [3.807, 5.816, 9.955], [2.121, 0.061, 5.662], [1.067, 1.28, 5.997], [9.42, 7.384, 13.159], [4.037, 5.784, 5.486], [10.129, 0.573, 5.663], [1.226, 8.594, 9.898], [3.575, 5.255, 8.415], [0.416, 9.106, 7.087], [6.0, 3.739, 12.568], [7.108, 8.424, 6.666], [0.793, 4.11, 15.052], [5.492, 5.781, 6.3], [1.964, 9.177, 6.537], [7.174, 9.618, 10.344], [6.241, 9.013, 13.321], [1.657, 3.068, 8.302], [7.347, 8.009, 8.226], [1.997, 3.156, 11.47], [8.124, 6.726, 12.549], [6.373, 9.893, 6.507], [4.471, 7.278, 12.204], [3.52, 3.75, 11.489], [10.277, 8.693, 10.632], [0.985, 2.749, 5.288], [1.237, 5.369, 5.415], [7.919, 1.736, 10.321], [6.233, 7.219, 6.034], [6.572, 4.59, 5.974], [0.334, 4.105, 5.985], [8.82, 8.582, 14.166], [7.624, 8.82, 18.283], [2.371, 8.155, 23.892], [0.608, 3.221, 25.707], [4.12, 7.041, 24.178], [5.866, 5.634, 23.692], [5.579, 4.405, 17.924], [4.107, 1.343, 22.069], [7.624, 0.414, 25.643], [5.968, 0.708, 21.408], [4.116, 3.225, 25.705], [0.615, 0.412, 25.649], [4.114, 1.79, 24.18], [9.976, 4.034, 20.715], [0.62, 7.038, 24.185], [9.128, 5.651, 21.506], [7.612, 3.224, 25.702], [7.436, 4.464, 21.273], [1.12, 6.923, 19.033], [0.66, 9.64, 21.985], [4.306, 1.52, 17.853], [9.363, 4.374, 25.28], [9.351, 1.153, 19.882], [5.67, 5.73, 21.526], [2.359, 0.378, 23.695], [9.394, 0.065, 21.556], [2.68, 4.06, 18.555], [8.284, 2.844, 20.337], [2.362, 4.373, 25.28], [2.221, 0.46, 21.623], [5.864, 2.906, 23.885], [2.783, 9.184, 16.069], [4.113, 5.665, 25.646], [0.61, 1.788, 24.178], [4.126, 8.473, 25.706], [7.57, 8.179, 20.086], [0.47, 6.667, 21.944], [5.865, 4.375, 25.274], [7.62, 8.474, 25.704], [5.871, 8.158, 23.883], [3.58, 10.306, 18.855], [0.665, 1.68, 22.061], [9.363, 5.634, 23.699], [7.285, 5.38, 18.391], [7.796, 1.656, 22.052], [9.373, 9.626, 25.276], [9.374, 8.156, 23.891], [8.314, 3.68, 18.495], [1.684, 7.538, 15.934], [9.622, 8.838, 20.202], [0.625, 8.471, 25.712], [5.291, 10.041, 19.941], [4.409, 3.233, 19.001], [0.958, 8.081, 20.611], [7.616, 1.79, 24.174], [5.873, 9.623, 25.275], [7.559, 6.954, 22.032], [2.583, 1.401, 19.848], [5.868, 0.381, 23.692], [7.611, 5.666, 25.652], [7.62, 7.041, 24.179], [4.117, 0.414, 25.648], [2.361, 2.902, 23.895], [9.369, 0.381, 23.688], [2.356, 5.63, 23.696], [1.804, 9.819, 17.791], [4.557, 4.258, 20.764], [4.169, 6.82, 22.091], [2.641, 9.269, 20.435], [0.614, 5.663, 25.657], [2.372, 9.623, 25.28], [7.494, 9.731, 21.42], [9.362, 2.908, 23.886], [2.721, 5.979, 14.349], [2.039, 4.274, 21.462], [6.148, 6.646, 19.726], [2.331, 0.346, 15.116], [2.874, 0.166, 10.134], [0.28, 1.062, 14.271], [4.371, 9.345, 17.244], [0.736, 1.446, 18.166], [6.666, 6.296, 14.954], [7.218, 2.863, 14.66], [3.578, 6.592, 18.372], [6.29, 2.101, 19.938], [7.483, 0.179, 15.099], [8.747, 6.41, 19.63], [6.742, 0.503, 17.607], [8.091, 4.749, 11.201], [0.291, 4.771, 17.818], [9.899, 8.206, 17.325], [10.403, 6.168, 13.718], [8.128, 6.076, 16.784], [3.494, 2.342, 15.651]]}, "structure_after_r2SCAN": {"cell_angstrom": [10.5, 10.5, 31.0], "elements": "Si O Si O O O O O O Si O O Si O O O Si O O O Si O O O Si O O O O O Si O Si Si Si Si Si Si O O O O O Si Si O O O Si O O Si O Si Si O O Si O Si O O O O Si O O O O O Si O O O O Hf O O O O Hf O O Hf O Hf Hf O O O O O Hf O Hf O Hf O Hf Hf Hf O Hf O Hf O Hf O Hf O O Hf O O Hf O Hf O O O O O O Hf Hf Hf Hf O O O O Hf O O O O O O O O O Hf O O Ba Ba O O O Tl O Tl Tl Tl Tl O O O Ba Ba Ba Ba O O Tl", "tags": "110101100111101110000000111110101111000111001001001010011001101110010001122221121222121211112112111212122211222112112211121112211222222211112212111111111111111111111", "positions_angstrom": [[10.525, 4.457, 13.711], [9.123, 3.781, 13.399], [9.562, 9.841, 6.575], [10.518, 8.219, 12.124], [8.583, 8.67, 5.967], [1.045, 4.065, 12.354], [4.808, 1.489, 11.555], [3.155, 3.699, 8.13], [9.185, 4.072, 5.871], [4.711, 7.065, 10.547], [4.062, 8.357, 9.86], [2.21, 1.598, 12.08], [7.519, 8.084, 9.809], [2.905, 9.26, 7.863], [3.808, 9.786, 12.433], [5.849, 3.328, 10.024], [2.754, 9.206, 9.461], [1.441, 1.63, 7.566], [7.373, 2.01, 6.05], [2.531, 6.176, 7.58], [7.741, 3.559, 6.502], [5.068, 5.57, 7.86], [2.299, 7.861, 5.64], [6.284, 1.317, 8.322], [3.448, 0.608, 11.605], [1.4, 3.024, 9.915], [9.132, 7.759, 9.963], [6.341, 7.024, 10.285], [9.791, 10.24, 10.482], [8.574, 0.166, 7.592], [7.689, 9.728, 13.794], [7.752, 3.458, 8.157], [4.745, 8.624, 13.112], [6.944, 2.456, 9.226], [5.039, 3.106, 11.498], [8.286, 0.214, 10.922], [7.122, 0.737, 7.065], [2.515, 6.272, 5.963], [0.587, 4.054, 7.586], [4.114, 8.196, 14.493], [8.201, 0.183, 12.523], [3.819, 5.814, 9.942], [2.121, 0.061, 5.662], [1.067, 1.28, 5.997], [9.461, 7.388, 13.091], [4.037, 5.784, 5.486], [10.129, 0.573, 5.663], [1.301, 8.585, 9.884], [3.575, 5.255, 8.415], [0.416, 9.106, 7.087], [5.967, 3.763, 12.58], [7.108, 8.424, 6.666], [0.872, 4.111, 15.01], [5.492, 5.781, 6.3], [1.964, 9.177, 6.537], [7.247, 9.593, 10.336], [6.308, 9.026, 13.215], [1.657, 3.068, 8.302], [7.347, 8.009, 8.226], [1.996, 3.111, 11.459], [8.188, 6.808, 12.366], [6.373, 9.893, 6.507], [4.537, 7.256, 12.151], [3.513, 3.717, 11.43], [10.342, 8.7, 10.598], [0.985, 2.749, 5.288], [1.237, 5.369, 5.415], [7.955, 1.713, 10.295], [6.233, 7.219, 6.034], [6.572, 4.59, 5.974], [0.334, 4.105, 5.985], [8.857, 8.554, 14.12], [7.727, 8.454, 18.21], [2.514, 7.785, 23.826], [0.751, 2.852, 25.641], [4.263, 6.671, 24.113], [6.009, 5.265, 23.627], [5.715, 4.104, 17.836], [4.243, 1.0, 22.002], [7.767, 0.045, 25.578], [6.095, 0.377, 21.344], [4.259, 2.856, 25.64], [0.758, 0.043, 25.584], [4.257, 1.42, 24.115], [10.131, 3.701, 20.604], [0.763, 6.668, 24.12], [9.28, 5.286, 21.462], [7.755, 2.854, 25.637], [7.602, 4.094, 21.264], [1.291, 6.743, 18.892], [0.799, 9.293, 21.926], [4.424, 1.264, 17.746], [9.505, 4.004, 25.214], [9.49, 0.81, 19.808], [5.828, 5.388, 21.485], [2.501, 0.008, 23.629], [9.525, -0.282, 21.496], [2.842, 3.806, 18.528], [8.418, 2.506, 20.277], [2.505, 4.003, 25.214], [2.353, 0.134, 21.573], [6.007, 2.536, 23.819], [2.854, 9.148, 15.952], [4.256, 5.295, 25.581], [0.753, 1.418, 24.112], [4.269, 8.104, 25.641], [7.739, 7.815, 20.021], [0.622, 6.293, 21.848], [6.008, 4.005, 25.208], [7.763, 8.104, 25.639], [6.014, 7.788, 23.818], [3.665, 10.052, 18.781], [0.793, 1.329, 21.981], [9.506, 5.264, 23.634], [7.432, 5.049, 18.325], [7.947, 1.296, 21.971], [9.516, 9.256, 25.21], [9.516, 7.786, 23.826], [8.422, 3.337, 18.423], [1.677, 7.597, 15.669], [9.762, 8.491, 20.141], [0.768, 8.101, 25.647], [5.367, 9.789, 19.848], [4.558, 2.946, 18.954], [1.099, 7.756, 20.57], [7.758, 1.42, 24.108], [6.016, 9.253, 25.21], [7.712, 6.604, 21.945], [2.729, 1.153, 19.807], [6.01, 0.011, 23.627], [7.754, 5.297, 25.586], [7.763, 6.671, 24.114], [4.26, 0.045, 25.583], [2.504, 2.532, 23.829], [9.512, 0.011, 23.623], [2.499, 5.26, 23.631], [1.861, 9.712, 17.656], [4.73, 3.909, 20.724], [4.317, 6.468, 22.005], [2.74, 8.991, 20.314], [0.757, 5.293, 25.591], [2.514, 9.254, 25.215], [7.61, 9.393, 21.304], [9.505, 2.538, 23.821], [2.77, 5.954, 14.281], [2.209, 3.91, 21.42], [6.299, 6.291, 19.654], [2.54, 0.369, 15.025], [2.953, 0.164, 10.115], [0.403, 1.166, 14.596], [4.414, 9.062, 17.183], [0.874, 1.305, 18.214], [6.687, 6.234, 15.093], [7.309, 2.781, 14.838], [3.821, 6.335, 18.278], [6.433, 1.78, 19.868], [7.497, 0.134, 15.063], [8.916, 6.042, 19.549], [6.848, 0.174, 17.626], [8.06, 4.675, 11.325], [0.4, 4.565, 17.896], [10.088, 8.023, 17.298], [10.404, 6.143, 13.644], [8.251, 5.754, 16.704], [3.73, 2.308, 15.668]]}, "run_times": ["melt and quench of 2 cells with the learned potential PET-MAD, 64 runs (165 atoms): 3,746 to 5,618 s each on 4 vCPUs (AMD EPYC).", "r²SCAN relaxation, 124 runs (165 atoms): 135 to 843 s each on 16 vCPUs (AMD EPYC, Intel Xeon).", "HSE06 single point, 4 runs (165 atoms): 507 to 550 s each on 16 vCPUs (AMD EPYC)."]}